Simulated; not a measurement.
{"formula": "YAlGeO5", "space_group": "Pbam", "property": "band gap under pressure", "method": {"name": "r²SCAN, from cells of slightly less and more volume with the shape and atoms relaxed, at 0 K", "program": "dft", "known_error": "In our tests of r²SCAN on nine mostly stiff crystals without moments, the gap's dE/d ln V was on average 1.0 eV from the measured one and its dE/dP 7 meV per GPa, though a soft crystal's error per GPa can be many times that."}, "notes": ["The remaining notes are on the crystal's structure and ground state.", "The gap in r²SCAN is typically 20 to 30% too narrow, by our tests."], "structure": {"cell": {"a": 7.242, "b": 8.335, "c": 5.611}, "sites": [["Y", "4g", 0.1427, 0.3261, 0], ["Al", "4e", 0, 0, 0.2497], ["Ge", "4h", 0.1194, 0.6441, 0.5], ["O", "4f", 0, 0.5, 0.2861], ["O", "4g", 0.1614, 0.0534, 0], ["O", "4h", 0.1542, 0.0693, 0.5], ["O", "8i", 0.1058, 0.7875, 0.2545]], "relaxed_in": "r²SCAN", "starting_structure": "a calculated one from the Materials Project"}, "values": {"gap_slope_with_pressure_meV_per_GPa": 32.7, "gap_slope_with_log_volume_eV": -6.4, "least_direct_gap_slope_with_log_volume_eV": -6.4, "hydrostatic_bulk_modulus_GPa": 196}, "ground_state": {"method": "r²SCAN", "program": "dft", "energy_above_hull_meV_per_atom": 0, "band_gap_eV": 4.83, "magnetic_order": "none"}, "notes_on_the_results": {"notes": ["With 2% less and more volume (steps of 0.02 in ln V), and the shape and atoms relaxed, the pressure changes by +4.08 and −3.76 GPa, which is a bulk modulus of 196 GPa. Each 1% of volume changes a by 0.44%, b by 0.27% and c by 0.29%.", "The r²SCAN gap changes by +124 meV when squeezed and by −132 meV when stretched, so dE/d ln V is −6.40 eV and dE/dP is 32.7 meV per GPa.", "The gap stays direct, so the least direct gap has nearly the same slope."]}, "run_times": {"this_property": ["r²SCAN relaxation in a fixed cell, 6 runs (32 atoms, 120 k-points): from 19 s (2 steps) to 40 s (6 steps) on 16 vCPUs (AMD EPYC), summing to 2.8 min.", "r²SCAN single point with band energies, 3 runs (32 atoms): from 12 s to 14 s (both of those: 24 k-points, bands at 48 k-points) on 16 vCPUs (AMD EPYC), summing to 39 s.", "Together these used 55 vCPU-minutes."]}}